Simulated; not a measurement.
{"formula": "ZnSiP2", "space_group": "I-42d", "property": "the elastic constants, and the bulk, shear and Young's moduli", "method": {"name": "small strains, starting from the crystal as relaxed in r²SCAN+D3", "program": "our DFT code", "run_in": "r²SCAN+D3", "as_run": ["Our DFT code strained the relaxed crystal, in r²SCAN+D3."], "in_general": "The cell is strained slightly along each independent direction, its atoms are relaxed, and the elastic constants are read from the stresses, in the ground state's own method and magnetic order. The moduli are Hill's means for a dense polycrystal at 0 K. They say how a perfect crystal gives at first, and nothing of when it yields or breaks. Our DFT code, VASP or ABINIT gives the forces and stresses, and our own scripts fit the constants to them. Outside our DFT code they also relax the atoms, and they correct VASP's stress for its cutoff."}, "notes": ["Our DFT code strained the relaxed crystal, in r²SCAN+D3."], "values": {"bulk_modulus_in_GPa": 97, "shear_modulus_in_GPa": 61, "Young's_modulus_in_GPa": 151}, "structure": {"cell": {"a": 5.351, "c": 10.416}, "sites": [["Zn", "4a", 0, 0, 0], ["Si", "4b", 0, 0, 0.5], ["P", "8d", 0.2663, 0.25, 0.125]], "relaxed_in": "r²SCAN+D3", "starting_structure": "a calculated one from the Open Quantum Materials Database"}, "notes_on_the_results": {"notes": ["Elastic constants in GPa (atoms relaxed under strains of about 1%, x along a and y in the plane of a and b): C₁₁ = 153, C₁₂ = 65.5, C₁₃ = 71.1, C₃₃ = 151, C₄₄ = 78.9, C₆₆ = 76.7.", "A polycrystal, by Hill's mean: bulk modulus 97.0 GPa, shear modulus 60.7 GPa, Young's modulus 151 GPa, Poisson's ratio 0.24."]}, "run_times": {"this_calculation": ["Our DFT code, r²SCAN+D3 relaxation in a fixed cell for the elastic constants, 2 runs (8 atoms, 147 k-points, 5 steps): 9 to 10 s each on 16 vCPUs (AMD EPYC).", "Our DFT code, r²SCAN+D3 relaxation in a fixed cell for the elastic constants, 2 runs (8 atoms, 147 k-points, 5 steps): 22 to 76 s each on 4 vCPUs.", "Together these used 12 vCPU-minutes."]}}